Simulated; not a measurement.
{"formula": "H3PO4", "space_group": "P2_1/c", "property": "relaxed structure and ground state", "method": {"name": "PBE", "program": "dft", "in_general": "The crystal is relaxed with density functional theory in a plane-wave PAW code, using PBE, a GGA functional, with spin. DFT starts from a learned potential's guess (PET-MAD or PET-OMat) where that lies near the starting structure, and from the starting structure too where the guess goes far. A few collinear magnetic orders are tried wherever a moment survives, and the relaxation keeps the starting symmetry unless such an order lowers it. All this is at 0 K, for perfectly ordered crystals, without zero-point energy, spin–orbit coupling, a Hubbard U or long-range dispersion forces."}, "values": {"volume_Å3_per_atom": 11.47, "density_g_per_cm3": 1.77, "formation_energy_eV_per_atom": -1.525, "band_gap_eV": 5.91, "least_direct_gap_eV": 5.91, "magnetic_order": "none"}, "structure": {"cell": {"a": 6.002, "b": 4.835, "c": 12.738, "beta": 96.72}, "sites": [["H", "4e", 0.0059, 0.1216, 0.3176], ["H", "4e", 0.2182, 0.0754, 0.9228], ["H", "4e", 0.3834, -0.003, 0.673], ["P", "4e", 0.2869, 0.6862, 0.8479], ["O", "4e", 0.1618, 0.0974, 0.3599], ["O", "4e", 0.2275, 0.6857, 0.2393], ["O", "4e", 0.2224, 0.6247, 0.4401], ["O", "4e", 0.4578, 0.1249, 0.6244]], "relaxed_in": "PBE", "starting_structure": "a calculated one from the Materials Project", "before_relaxation": {"space_group": "P2_1/c", "cell": {"a": 5.748, "b": 4.732, "c": 11.495, "beta": 95.8}, "sites": [["H", "4e", 0.0158, 0.1349, 0.3232], ["H", "4e", 0.2243, 0.0757, 0.9522], ["H", "4e", 0.3652, 0.0075, 0.6711], ["P", "4e", 0.2914, 0.6886, 0.8609], ["O", "4e", 0.1715, 0.1027, 0.3732], ["O", "4e", 0.2171, 0.6781, 0.2443], ["O", "4e", 0.2274, 0.6299, 0.4655], ["O", "4e", 0.4427, 0.1413, 0.618]]}}, "notes_on_the_results": {"notes": ["Relaxed H₃PO₄: space group P2_1/c, 32 atoms in the primitive cell, 11.47 Å³ per atom, 1.77 g/cm³", "Neighbours: H1 and H3 have 1 O at 1.02 to 1.03 Å, and face 1 O at 1.53 to 1.60 Å (O–H···O 170 to 174°). H2 has 1 O at 0.99 Å, and faces 1 O at 1.79 Å (O–H···O 164°). P has 4 O at 1.52 to 1.58 Å. O1, O3 and O4 have 1 H at 0.99 to 1.03 Å and 1 P at 1.56 to 1.58 Å. O2 has 1 P at 1.52 Å.", "The strongest bonds, judged by their lengths, form separate H₃PO₄ groups, and the shortest contact between those is H–O at 1.53 Å. Between atoms other than H it is O–O at 2.56 Å.", "Formation energy: −1.525 eV per atom, from H₂ molecules, black P (space group Cmce; measured enthalpies usually start from red P or else from white P, which lies higher) and O₂ molecules.", "Magnetism: no moments survive from a start with parallel spins.", "Band gap (PBE): 5.91 eV, direct, at Γ."]}, "run_times": {"this_calculation": ["The learned potential PET-MAD, first guess at the structure, which DFT may not use (32 atoms): 15 s on 4 vCPUs (Intel Xeon).", "PBE single point (32 atoms, 32 k-points, spin-polarised): 8 s on 4 vCPUs (AMD EPYC).", "PBE relaxation, 3 runs (32 atoms): from 4 s (32 k-points, 2 steps) to 10 s (32 k-points, 15 steps) on 16 vCPUs, summing to 21 s.", "PBE single point with band energies (32 atoms, 32 k-points, bands at 70 k-points): 6 s on 16 vCPUs (Intel Xeon).", "PBE single point with band energies (32 atoms, 32 k-points, bands at 5 k-points): 20 s on 4 vCPUs (Intel Xeon).", "Together these used 10 vCPU-minutes."]}}